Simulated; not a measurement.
{"formula": "BaCo2Ga9", "space_group": "P6/mmm", "property": "Bader charges", "method": {"name": "r²SCAN, with Bader's analysis of the density", "program": "our DFT code", "known_error": "In our tests on over 100 crystals, our DFT code's and VASP's mean charges of an element differed by 0.01 e in the median, and by about 0.3 e at most, in perchlorates, where our DFT code's match a calculation with all the electrons."}, "notes": ["Sites are numbered by element in the order of the structure's list, and are given only where an element's atoms differ by 0.05 e or more.", "A Bader charge is not an oxidation state: in a salt it's usually smaller, and in an alloy it also counts how the atoms share the space.", "Our own script averages the atoms' charges, and gives any maximum of the density on a bond between two like atoms of a non-metal or metalloid to those atoms.", "Electrons between the atoms, as in an electride, count as an atom's unless the density has a maximum there."], "values": {"mean_charges_e": {"Ba": 1.25, "Co": -0.67, "Ga": 0.01}, "charges_of_unlike_sites_e": {"Ga1": 0.16, "Ga2": -0.06}, "mean_basin_volumes_Å3": {"Ba": 26.5, "Co": 13.5, "Ga": 17.4}}, "structure": {"cell": {"a": 7.838, "c": 3.946}, "sites": [["Ba", "1a", 0, 0, 0], ["Co", "2c", "1/3", "2/3", 0], ["Ga", "3f", 0.5, 0, 0], ["Ga", "6m", 0.2122, 0.4244, 0.5]], "relaxed_in": "r²SCAN", "starting_structure": "a calculated one, made by putting other elements into a structure from the Materials Project or the Crystallography Open Database and relaxing it with the learned potential PET-OMat"}, "ground_state": {"method": "r²SCAN", "program": "our DFT code", "energy_above_hull_meV_per_atom": 0, "magnetic_order": "none"}, "run_times": {"this_property": ["Our DFT code, r²SCAN single point with Bader charges (12 atoms, 637 k-points): 61 s on 4 vCPUs (AMD EPYC)."]}}